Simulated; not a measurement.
{"formula": "Y4RuTe3", "space_group": "Cmmm", "property": "band gap", "method": {"name": "HSE06, without phonons or spin–orbit coupling", "program": "dft", "known_error": "In our tests HSE06 closed several narrow gaps, of up to 0.3 eV, and an optical one of 0.75 eV. A zero can also be false where the real crystal has a lower symmetry."}, "notes": ["The calculation keeps the crystal's symmetry, so it could miss a gap that needs orbitals or charges to order, or atoms to pair."], "values": {"band_gap_eV": 0.0, "band_gap_with_spin_orbit_eV": null}, "structure": {"cell": {"a": 8.881, "b": 12.221, "c": 4.159}, "sites": [["Y", "4g", 0.2768, 0, 0], ["Y", "4j", 0, 0.2864, 0.5], ["Ru", "2c", 0.5, 0, 0.5], ["Te", "2d", 0, 0, 0.5], ["Te", "4e", 0.25, 0.25, 0]], "relaxed_in": "r²SCAN+rVV10", "starting_structure": "a calculated one from the Alexandria database"}, "ground_state": {"method": "r²SCAN+rVV10", "program": "dft", "energy_above_hull_meV_per_atom": 75, "band_gap_eV": 0.0, "band_gap_with_spin_orbit_eV": 0.0, "magnetic_order": "none"}, "notes_on_the_results": {"notes": ["HSE06 with spin–orbit coupling wasn't run, since so plain a metal would have no gap with it either."]}, "run_times": {"this_property": ["HSE06 single point with band energies (8 atoms, 105 k-points, bands at 10 k-points): 27 s on 16 vCPUs (AMD EPYC).", "HSE06 single point (8 atoms, 105 k-points): 24 s on 16 vCPUs (AMD EPYC).", "Together these used 14 vCPU-minutes."]}}